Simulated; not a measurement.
{"formula": "Y2SnSe4", "space_group": "Cmcm", "property": "effective masses", "method": {"name": "r²SCAN+rVV10 without spin–orbit coupling or phonons, as the bare bands' conductivity masses, averaged over each edge's carriers at 300 K", "program": "The DFT code and BoltzTraP2 26.3.1", "known_error": "In our tests against HSE06 with spin–orbit coupling, r²SCAN's mean masses were 8% off for the electrons of 12 semiconductors and 13% off for the holes of nine, which were mostly too light."}, "notes": ["A carrier's mass is the harmonic mean over directions.", "The distance to the next band is the least at one k-point, among the states within 0.1 eV of the edge.", "Spin–orbit coupling on its heavy atoms can change the masses markedly.", "Coordinates of k are in the reciprocal axes of the conventional cell.", "The remaining notes are on the crystal's structure and ground state.", "The gap in r²SCAN+rVV10 is typically 20 to 30% too narrow, by our tests."], "values": {"electron_mass_mₑ": 0.6, "electron_masses_by_direction_mₑ": {"along a": 0.3, "along b": 0.61, "along c": 9.8}, "electron_density_of_states_mass_mₑ": 1.1, "effective_density_of_conduction_states_at_300_K_per_cm3": 3e+19, "conduction_bottom_at": "zone-boundary point k = (0, 1, 0)", "distance_to_the_next_conduction_band_eV": 0.0, "hole_mass_mₑ": 0.67, "hole_masses_by_direction_mₑ": {"along b": 0.47, "along a": 0.55, "along c": 1.8}, "hole_density_of_states_mass_mₑ": 0.72, "effective_density_of_valence_states_at_300_K_per_cm3": 1.5e+19, "valence_top_at": "Γ", "distance_to_the_next_valence_band_eV": 0.09}, "structure": {"cell": {"a": 4.073, "b": 13.429, "c": 13.965}, "sites": [["Y", "8f", 0, 0.3629, 0.066], ["Sn", "4c", 0, 0.1016, 0.25], ["Se", "4a", 0, 0, 0], ["Se", "4c", 0, 0.455, 0.25], ["Se", "8f", 0, 0.2711, 0.6174]], "relaxed_in": "r²SCAN+rVV10", "starting_structure": "a calculated one from the Alexandria database"}, "ground_state": {"method": "r²SCAN+rVV10", "program": "dft", "energy_above_hull_meV_per_atom": 38, "magnetic_order": "none"}, "run_times": {"this_property": ["r²SCAN+rVV10 single point with band energies, 6 runs (14 atoms, 24 k-points): from 9 s (bands at 40 k-points) to 33 s (bands at 320 k-points) on 16 vCPUs (AMD EPYC), summing to 2.3 min.", "BoltzTraP2, band interpolation and Boltzmann transport (14 atoms, 5 bands, 546 irreducible k-points): 16 s on 4 vCPUs (Intel Xeon).", "Together these used 37 vCPU-minutes."]}}